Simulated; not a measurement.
{"material": "amorphous SiO₂/largely crystalline HfO₂ with an oxide layer of 75% Ce and 25% Sc", "family": "dipole layers between amorphous silica and largely crystalline hafnia", "design": {"dopant": "Ce", "codopant": "Sc", "share": 25}, "added_cations_1e14_per_cm2": {"Ce": 5.44, "Sc": 1.81}, "method": "Learned potentials made this structure. NEP89 quenched the two films, and PET-MAD relaxed them, and then, with every mass set to 25 u, melted the middle of the stack at 5000 K, held it at 3200 K for 4.5 ps, cooled it to 1400 K in 9 ps and then to 100 K, and relaxed it. r²SCAN at 500 eV (PAW, Γ point, dipole correction) then relaxed it for up to 12 steps, towards 0.12 eV/Å. Atoms tagged 0 stayed where the potentials put them, and those tagged 2 moved as one body. The undoped stacks' and crystalline oxides' values were calculated beforehand in the DFT code, with the same PAW files. A threshold shift is the vacuum step of a blank, which is the same stack with a layer of HfO₂, less this stack's.", "check_against_measurements": "This method missed its check: for six elements, differences between mean shifts were 0.32 V off, where 0.25 was allowed and predicting no change gives 0.44. That supports a large change's direction, and not its size. The other quantities are unchecked. No measured shift was compared for Ce. Measured with Sc alone, in other stacks: −0.05 V for a whole film of its oxide, with fixed charge taken out (Adachi et al., ECS Transactions 11(4), 157, 2007).", "limits": "There is no silicon channel, gate metal or fixed charge, and the layer was put at the interface by hand. The potentials have no explicit long-range electrostatics. PET-MAD's energies favour large dipoles more than r²SCAN's do, so it probably exaggerates differences between layers. The slab's free faces can set its gap. The melt's height is fixed by an assumed volume for each oxide, which the added thickness mostly repeats.", "note": "This is one small glass. Its step scatters from glass to glass by 0.6 to 1.2 V, depending on the layer, so only the mean of many is a prediction. A state's shares are as the DFT code divides it among the atoms, and another division would give other shares.", "zero_of_the_shifts": "The blank only adds HfO₂ to HfO₂, which should shift nothing, yet its vacuum step lies 0.26 ± 0.05 V from that of the stack with no layer, for an unknown cause. So the zero of these shifts is unsure by about that much, and those from the blank were mostly more negative than the measured ones.", "threshold_shift_of_all_cells_V": {"mean": -0.376, "standard_error": 0.057, "cells": 125, "mean_from_the_stack_with_no_layer": -0.111}, "r2SCAN": {"vacuum_step_hafnia_less_silica_eV": -0.776, "slab_gap_eV": 1.221, "highest_filled_state_shares": {"O": 0.95, "Si": 0.0, "Hf": 0.04, "Ce": 0.0, "Sc": 0.0}, "lowest_empty_state_shares": {"O": 0.04, "Si": 0.0, "Hf": 0.0, "Ce": 0.96, "Sc": 0.0}, "threshold_shift_V": -0.724, "largest_force_left_eV_per_angstrom": 0.067, "dopants": {"Ce": {"effective_coordination_number": 5.23, "oxygen_bond_angstrom": 2.24, "share_of_its_oxygens_on_Si": 0.3, "share_of_its_oxygens_on_Hf": 0.59}, "Sc": {"effective_coordination_number": 5.7, "oxygen_bond_angstrom": 2.094, "share_of_its_oxygens_on_Si": 0.0, "share_of_its_oxygens_on_Hf": 0.75}}, "Si_O_Si_bridges": 41, "oxygens_on_one_Si": 14, "O_O_bonds": 0}, "structure_from_the_learned_potentials": {"cell_angstrom": [10.5, 10.5, 29.0], "elements": "O Si O O O O Si O O O Si O O O Si O O Si O Si O Si O O O Si O Si Si O Si Si O O O O Si O O O O O Si O O O O O Si Si Si Si O O O O O O O O Si O O Si Si Si O O Si O Si O O Hf O Hf Hf Hf Hf O Hf O Hf Hf O O Hf O Hf O Hf O Hf O O Hf O O O Hf O Hf O O O O O O O O O O Hf O O O O O O O O O O O Hf Hf Hf O Hf O O Hf O O O O Hf O Hf O Hf O O O O Ce O O Ce Ce Ce O O O O Ce O O O O Ce O Sc O O Sc O", "tags": "01010000100110100100010101110100001000111101111011010101101111101001001111221122122112121211222211111221222112212122211112221221111212111222212111111111111111111111111", "positions_angstrom": [[2.121, 7.28, 5.129], [6.681, 8.98, 9.798], [10.264, 1.556, 7.864], [8.493, 0.404, 16.24], [2.691, 8.242, 7.618], [8.355, 8.876, 6.684], [4.831, 10.38, 6.013], [0.05, 10.174, 5.903], [10.245, 3.63, 11.84], [6.27, 8.581, 8.251], [0.687, 0.964, 6.64], [3.396, 7.386, 11.782], [1.308, 2.687, 9.911], [10.127, 7.461, 5.5], [0.755, 7.904, 14.053], [0.096, 8.623, 7.916], [5.405, 4.219, 6.279], [4.866, 4.314, 9.558], [1.073, 3.748, 7.469], [0.381, 2.865, 8.623], [3.674, 9.359, 5.434], [9.228, 4.238, 10.727], [3.021, 3.514, 5.606], [8.047, 8.161, 10.192], [0.8, 4.905, 5.145], [7.321, 8.327, 13.595], [4.314, 4.665, 20.144], [3.422, 0.276, 13.786], [0.868, 6.426, 5.713], [5.038, 4.554, 11.196], [1.425, 3.586, 5.894], [3.498, 0.993, 8.235], [4.831, 1.484, 5.539], [4.603, 10.494, 7.605], [7.069, 0.01, 10.344], [6.742, 6.724, 6.522], [9.913, 8.779, 6.454], [4.023, 2.496, 7.837], [3.473, 0.805, 9.82], [3.24, 4.312, 9.53], [7.529, 9.777, 12.899], [9.36, 5.885, 10.776], [6.857, 8.356, 6.766], [5.751, 7.893, 13.242], [7.706, 3.899, 11.136], [5.558, 2.842, 9.624], [6.788, 6.245, 11.287], [1.055, 6.288, 7.331], [1.91, 6.892, 11.332], [6.511, 4.763, 11.861], [1.317, 7.613, 8.221], [8.234, 6.95, 11.244], [0.813, 2.128, 5.49], [0.83, 7.327, 12.492], [2.126, 0.716, 7.383], [0.274, 6.636, 15.041], [2.608, 2.794, 11.887], [6.137, 9.443, 5.77], [9.373, 0.832, 11.734], [1.509, 7.384, 9.826], [4.661, 8.365, 12.114], [9.604, 3.69, 9.251], [9.468, 4.78, 18.263], [5.452, 5.758, 6.892], [7.795, 0.455, 11.818], [3.242, 7.932, 6.101], [4.287, 6.706, 6.285], [5.38, 8.609, 10.68], [4.372, 2.923, 6.294], [5.309, 5.519, 8.499], [2.251, 3.83, 10.715], [1.919, 0.494, 13.201], [2.7, 4.581, 18.022], [9.248, 9.026, 16.155], [2.612, 3.437, 21.85], [4.363, 4.852, 22.336], [7.756, 5.928, 18.565], [9.664, 3.325, 19.72], [4.362, 10.099, 22.349], [6.117, 5.964, 22.056], [6.1, 8.526, 19.716], [9.611, 3.434, 21.854], [0.862, 4.849, 22.336], [2.617, 8.494, 19.773], [2.291, 4.366, 14.301], [2.612, 0.712, 22.053], [9.615, 8.437, 19.708], [4.361, 8.725, 23.821], [0.586, 1.712, 12.359], [7.858, 3.476, 23.808], [2.697, 8.766, 16.294], [7.893, 2.108, 19.969], [9.613, 2.183, 23.438], [2.612, 8.685, 21.866], [4.359, 3.48, 23.807], [0.863, 10.097, 22.349], [8.029, 3.232, 15.428], [3.086, 7.092, 17.357], [0.887, 4.56, 20.184], [4.424, 5.866, 18.449], [6.395, 4.439, 13.408], [7.864, 4.849, 22.339], [0.862, 6.283, 23.867], [0.491, 4.096, 16.177], [4.363, 1.04, 23.866], [6.11, 3.439, 21.852], [6.11, 8.687, 21.866], [6.117, 4.644, 18.23], [7.846, 9.86, 20.201], [0.863, 1.039, 23.868], [0.865, 3.478, 23.806], [6.152, 9.882, 18.267], [2.613, 7.43, 23.445], [0.897, 2.103, 19.84], [7.868, 6.283, 23.869], [9.612, 0.706, 22.058], [6.114, 0.712, 22.055], [6.088, 7.119, 18.172], [4.237, 7.298, 19.869], [4.15, 9.839, 12.612], [0.045, 2.42, 14.069], [9.614, 5.962, 22.051], [9.611, 8.683, 21.864], [4.362, 6.284, 23.865], [6.135, 3.206, 19.708], [7.861, 10.097, 22.351], [6.113, 2.187, 23.436], [0.822, 8.907, 16.758], [2.626, 3.302, 19.713], [4.388, 9.815, 20.254], [9.175, 7.305, 17.679], [2.613, 2.188, 23.435], [0.878, 9.744, 20.204], [2.611, 5.964, 22.051], [10.203, 9.08, 14.353], [9.438, 9.803, 18.263], [7.801, 0.685, 18.479], [7.863, 1.038, 23.871], [9.614, 7.43, 23.445], [0.863, 8.725, 23.821], [6.114, 7.432, 23.447], [4.402, 2.143, 20.058], [7.858, 8.724, 23.822], [2.865, 1.935, 18.087], [9.504, 2.024, 18.057], [0.935, 0.607, 18.259], [1.025, 1.364, 16.319], [1.762, 5.255, 11.359], [4.798, 1.676, 11.293], [0.404, 4.699, 13.96], [0.684, 5.959, 17.56], [6.788, 1.636, 12.342], [8.421, 7.381, 12.797], [2.919, 9.755, 18.19], [7.649, 8.279, 15.157], [2.617, 3.023, 16.063], [0.906, 7.344, 19.369], [2.295, 8.184, 14.441], [6.149, 1.878, 18.11], [4.629, 3.377, 15.93], [6.248, 2.716, 14.72], [4.333, 1.64, 13.628], [4.514, 0.695, 18.668], [3.568, 10.373, 15.35], [7.904, 7.324, 20.001], [9.638, 2.173, 15.981], [7.836, 4.636, 20.205]]}, "structure_after_r2SCAN": {"cell_angstrom": [10.5, 10.5, 29.0], "elements": "O Si O O O O Si O O O Si O O O Si O O Si O Si O Si O O O Si O Si Si O Si Si O O O O Si O O O O O Si O O O O O Si Si Si Si O O O O O O O O Si O O Si Si Si O O Si O Si O O Hf O Hf Hf Hf Hf O Hf O Hf Hf O O Hf O Hf O Hf O Hf O O Hf O O O Hf O Hf O O O O O O O O O O Hf O O O O O O O O O O O Hf Hf Hf O Hf O O Hf O O O O Hf O Hf O Hf O O O O Ce O O Ce Ce Ce O O O O Ce O O O O Ce O Sc O O Sc O", "tags": "01010000100110100100010101110100001000111101111011010101101111101001001111221122122112121211222211111221222112212122211112221221111212111222212111111111111111111111111", "positions_angstrom": [[2.121, 7.28, 5.129], [6.741, 9.014, 9.76], [10.264, 1.556, 7.864], [8.625, 0.568, 15.977], [2.691, 8.242, 7.618], [8.355, 8.876, 6.684], [4.831, 10.38, 6.013], [0.05, 10.174, 5.903], [10.302, 3.687, 11.755], [6.27, 8.581, 8.251], [0.687, 0.964, 6.64], [3.473, 7.412, 11.729], [1.324, 2.688, 9.901], [10.127, 7.461, 5.5], [0.88, 8.004, 13.946], [0.096, 8.623, 7.916], [5.405, 4.219, 6.279], [4.911, 4.297, 9.522], [1.073, 3.748, 7.469], [0.381, 2.865, 8.623], [3.674, 9.359, 5.434], [9.254, 4.266, 10.674], [3.021, 3.514, 5.606], [8.1, 8.184, 10.136], [0.8, 4.905, 5.145], [7.4, 8.348, 13.512], [4.516, 4.837, 19.84], [3.542, 0.346, 13.661], [0.868, 6.426, 5.713], [5.078, 4.512, 11.162], [1.425, 3.586, 5.894], [3.498, 0.993, 8.235], [4.831, 1.484, 5.539], [4.603, 10.494, 7.605], [7.144, 0.049, 10.262], [6.742, 6.724, 6.522], [9.913, 8.779, 6.454], [4.023, 2.496, 7.837], [3.499, 0.841, 9.825], [3.29, 4.262, 9.493], [7.632, 9.766, 12.763], [9.385, 5.905, 10.686], [6.857, 8.356, 6.766], [5.823, 7.917, 13.193], [7.745, 3.921, 11.116], [5.665, 2.859, 9.546], [6.804, 6.254, 11.197], [1.055, 6.288, 7.331], [1.992, 6.913, 11.284], [6.545, 4.788, 11.818], [1.317, 7.613, 8.221], [8.256, 6.957, 11.167], [0.813, 2.128, 5.49], [0.901, 7.321, 12.433], [2.126, 0.716, 7.383], [0.43, 6.778, 14.98], [2.643, 2.834, 11.854], [6.137, 9.443, 5.77], [9.462, 0.882, 11.634], [1.536, 7.426, 9.814], [4.736, 8.394, 12.065], [9.6, 3.697, 9.203], [9.597, 4.917, 17.959], [5.452, 5.758, 6.892], [7.896, 0.481, 11.727], [3.242, 7.932, 6.101], [4.287, 6.706, 6.285], [5.455, 8.635, 10.643], [4.372, 2.923, 6.294], [5.309, 5.519, 8.499], [2.286, 3.847, 10.674], [2.033, 0.532, 13.103], [2.913, 4.728, 17.72], [9.394, 9.153, 15.974], [2.799, 3.64, 21.541], [4.55, 5.055, 22.027], [7.93, 6.12, 18.281], [9.831, 3.482, 19.427], [4.549, 10.302, 22.04], [6.304, 6.167, 21.746], [6.275, 8.71, 19.432], [9.798, 3.637, 21.545], [1.049, 5.052, 22.027], [2.816, 8.647, 19.504], [2.348, 4.593, 14.09], [2.799, 0.915, 21.744], [9.783, 8.606, 19.434], [4.548, 8.928, 23.512], [0.717, 1.754, 12.229], [8.046, 3.679, 23.499], [2.843, 8.903, 16.106], [8.058, 2.286, 19.683], [9.8, 2.386, 23.129], [2.799, 8.888, 21.557], [4.546, 3.683, 23.498], [1.05, 10.3, 22.04], [8.313, 3.429, 15.13], [3.204, 7.255, 17.194], [1.066, 4.789, 19.778], [4.62, 6.037, 18.181], [6.435, 4.491, 13.365], [8.051, 5.052, 22.03], [1.049, 6.486, 23.558], [0.674, 4.195, 16.01], [4.55, 1.244, 23.557], [6.297, 3.642, 21.543], [6.297, 8.89, 21.557], [6.307, 4.821, 17.909], [8.023, 10.043, 19.904], [1.05, 1.242, 23.558], [1.052, 3.681, 23.497], [6.334, 10.057, 17.969], [2.8, 7.633, 23.136], [1.085, 2.307, 19.582], [8.055, 6.486, 23.56], [9.799, 0.909, 21.749], [6.302, 0.915, 21.746], [6.257, 7.304, 17.895], [4.437, 7.465, 19.614], [4.275, 9.897, 12.518], [0.284, 2.55, 13.918], [9.801, 6.165, 21.742], [9.798, 8.886, 21.555], [4.55, 6.488, 23.556], [6.322, 3.393, 19.397], [8.048, 10.3, 22.042], [6.3, 2.39, 23.127], [0.982, 9.127, 16.533], [2.824, 3.452, 19.405], [4.574, 10.002, 19.945], [9.376, 7.482, 17.465], [2.8, 2.391, 23.126], [1.066, 9.928, 19.903], [2.798, 6.167, 21.742], [10.301, 9.169, 14.156], [9.602, 9.979, 17.993], [7.976, 0.855, 18.206], [8.05, 1.241, 23.562], [9.801, 7.633, 23.136], [1.05, 8.928, 23.512], [6.301, 7.636, 23.138], [4.604, 2.314, 19.735], [8.045, 8.927, 23.513], [3.031, 2.095, 17.794], [9.695, 2.162, 17.807], [1.121, 0.752, 18.018], [1.216, 1.47, 16.047], [1.823, 5.288, 11.273], [4.909, 1.729, 11.241], [0.42, 4.851, 13.821], [0.906, 6.017, 17.457], [6.891, 1.643, 12.294], [8.46, 7.344, 12.729], [3.102, 9.926, 17.928], [7.759, 8.354, 15.064], [2.734, 3.147, 15.742], [1.084, 7.522, 19.146], [2.426, 8.339, 14.245], [6.353, 2.07, 17.764], [4.798, 3.468, 15.694], [6.462, 2.769, 14.684], [4.413, 1.733, 13.477], [4.694, 0.868, 18.341], [3.782, 10.481, 15.215], [8.069, 7.502, 19.731], [9.824, 2.28, 15.759], [8.007, 4.821, 19.901]]}, "run_times": ["melt and quench of 2 cells with the learned potential PET-MAD, 64 runs (167 atoms): 2,553 to 7,236 s each on 4 vCPUs (AMD EPYC, Intel Xeon).", "r²SCAN relaxation, 128 runs (167 atoms): 514 to 8,829 s each on 16 vCPUs (AMD EPYC, Intel Xeon).", "HSE06 single point, 4 runs (167 atoms): 463 to 1,348 s each on 16 vCPUs (AMD EPYC, Intel Xeon)."]}